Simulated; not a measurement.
{"formula": "Sr3Fe2RuO9", "space_group": "P-3m1", "property": "phonon spectrum", "method": {"name": "harmonic phonons by finite displacements in r²SCAN+U", "program": "Our DFT code for the forces and phonopy 4.13 for the interpolation, with our own scripts for the force constants and sums", "known_error": "In our tests of r²SCAN, 11 of 136 crystals with a measured structure had an imaginary mode, and in 7 crystals whose lowest mode was at 20i to 73i cm⁻¹, VASP's lay within 9 cm⁻¹ of it."}, "notes": ["The force constants are from frozen waves at 4 distinct wavevectors, on a superlattice that is at least 11 Å across.", "The electrons are smeared by 0.15 eV, which weakens any anomaly that comes from the Fermi surface.", "The zone's boundary is listed only where a wave doubles the cell.", "The forces are those of its calculated ferrimagnetic order at 0 K.", "r²SCAN can invent an imaginary mode in a magnetic metal: in our test it gave a stable ferromagnet (hcp Co) a large one, in two programs.", "The k-points can move a metal's low modes far: in our tests a denser mesh raised one by half in one metal, and made a large imaginary one real in another.", "The dispersion's lines are in the reciprocal axes of the conventional cell, and run from Γ up to the wave that doubles the primitive cell. A point with * is interpolated, which is least sure for the lowest branches, and can make a real mode imaginary.", "A negative frequency is an imaginary one.", "The remaining notes are on the crystal's structure and ground state.", "r²SCAN+U can choose the wrong magnetic order, or give one to a crystal that really has none."], "caution": "Some of these results are doubtful; see the notes after them.", "values": {"has_imaginary_modes": true, "most_imaginary_frequency_cm-1": -99, "most_imaginary_at": "A", "highest_frequency_cm-1": 775, "optical_frequencies_at_gamma_cm-1": [72, 83, 83, 98, 98, 116, 116, 125, 125, 128, 128, 130, 137, 143, 143, 223, 223, 225, 242, 242, 247, 293, 298, 298, 306, 306, 312, 368, 368, 372, 372, 379, 379, 405, 411, 567, 570, 570, 576, 576, 668, 773], "frequencies_at_zone_boundary_cm-1": {"A": [-99, -99, -91, 76, 76, 77, 77, 113, 126, 134, 135, 135, 140, 140, 162, 162, 175, 199, 205, 221, 254, 254, 257, 257, 284, 284, 310, 310, 324, 336, 336, 372, 390, 392, 392, 407, 420, 420, 539, 539, 595, 595, 605, 612, 775], "M": [-65, 97, 101, 101, 103, 105, 114, 116, 118, 123, 145, 163, 165, 175, 182, 183, 188, 207, 223, 251, 254, 257, 262, 275, 279, 289, 302, 303, 324, 324, 332, 361, 362, 396, 412, 424, 428, 456, 529, 534, 544, 580, 594, 636, 758], "L": [84, 98, 105, 106, 108, 109, 114, 117, 122, 133, 143, 146, 158, 166, 172, 173, 178, 228, 232, 238, 249, 259, 270, 272, 274, 287, 292, 302, 306, 347, 350, 350, 351, 396, 403, 408, 415, 483, 510, 556, 556, 581, 619, 621, 758]}, "dispersion_cm-1": {"(ζ, 0, 0)": {"ζ = 0": [0, 0, 0, 72, 83, 83, 98, 98, 116, 116, 125, 125, 128, 128, 130, 137, 143, 143, 223, 223, 225, 242, 242, 247, 293, 298, 298, 306, 306, 312, 368, 368, 372, 372, 379, 379, 405, 411, 567, 570, 570, 576, 576, 668, 773], "ζ = 1/4*": [-26, 62, 67, 106, 109, 111, 114, 119, 120, 122, 124, 135, 138, 146, 154, 158, 180, 189, 221, 229, 241, 248, 250, 267, 274, 283, 309, 309, 316, 325, 355, 358, 368, 369, 402, 410, 417, 432, 516, 548, 569, 590, 595, 646, 767], "ζ = 1/2": [-65, 97, 101, 101, 103, 105, 114, 116, 118, 123, 145, 163, 165, 175, 182, 183, 188, 207, 223, 251, 254, 257, 262, 275, 279, 289, 302, 303, 324, 324, 332, 361, 362, 396, 412, 424, 428, 456, 529, 534, 544, 580, 594, 636, 758]}, "(ζ, ζ, 0)": {"ζ = 0": [0, 0, 0, 72, 83, 83, 98, 98, 116, 116, 125, 125, 128, 128, 130, 137, 143, 143, 223, 223, 225, 242, 242, 247, 293, 298, 298, 306, 306, 312, 368, 368, 372, 372, 379, 379, 405, 411, 567, 570, 570, 576, 576, 668, 773], "ζ = 1/3*": [94, 94, 95, 103, 103, 103, 121, 122, 122, 124, 124, 128, 170, 176, 176, 211, 216, 216, 239, 239, 246, 256, 263, 263, 285, 287, 287, 331, 331, 331, 339, 342, 342, 415, 415, 421, 445, 470, 470, 534, 569, 569, 619, 619, 755], "ζ = 1/2": [-65, 97, 101, 101, 103, 105, 114, 116, 118, 123, 145, 163, 165, 175, 182, 183, 188, 207, 223, 251, 254, 257, 262, 275, 279, 289, 302, 303, 324, 324, 332, 361, 362, 396, 412, 424, 428, 456, 529, 534, 544, 580, 594, 636, 758]}, "(0, 0, ζ)": {"ζ = 0": [0, 0, 0, 72, 83, 83, 98, 98, 116, 116, 125, 125, 128, 128, 130, 137, 143, 143, 223, 223, 225, 242, 242, 247, 293, 298, 298, 306, 306, 312, 368, 368, 372, 372, 379, 379, 405, 411, 567, 570, 570, 576, 576, 668, 773], "ζ = 1/4*": [-59, -57, -57, 44, 44, 84, 97, 97, 113, 128, 131, 131, 134, 134, 150, 153, 153, 171, 239, 243, 245, 245, 246, 246, 279, 279, 289, 321, 321, 336, 346, 346, 385, 385, 394, 399, 399, 419, 553, 553, 576, 589, 589, 650, 774], "ζ = 1/2": [-99, -99, -91, 76, 76, 77, 77, 113, 126, 134, 135, 135, 140, 140, 162, 162, 175, 199, 205, 221, 254, 254, 257, 257, 284, 284, 310, 310, 324, 336, 336, 372, 390, 392, 392, 407, 420, 420, 539, 539, 595, 595, 605, 612, 775]}}, "density_of_states": {"bin_width_cm-1": 40, "percent_of_modes": [0, 2, 14, 13, 7, 7, 9, 10, 7, 5, 7, 2, 1, 4, 5, 3, 0, 0, 1, 1], "percent_imaginary": 1.1}, "mean_frequency_cm-1": null, "zero_point_energy_meV_per_atom": null, "vibrational_entropy_J_per_K_mol_atoms": null, "isochoric_heat_capacity_J_per_K_mol_atoms": null}, "structure": {"cell": {"a": 5.513, "c": 6.772}, "sites": [["Sr", "1a", 0, 0, 0], ["Sr", "2d", "1/3", "2/3", 0.3293], ["Fe", "2d", "1/3", "2/3", 0.838], ["Ru", "1b", 0, 0, 0.5], ["O", "3e", 0.5, 0, 0], ["O", "6i", 0.1655, 0.8345, 0.665]], "relaxed_in": "r²SCAN+U (U = 2.5 eV on Fe)", "starting_structure": "a calculated one from the Alexandria database"}, "ground_state": {"method": "r²SCAN+U", "program": "our DFT code", "energy_above_hull_meV_per_atom": 17, "magnetic_order": "ferrimagnetic"}, "notes_on_the_results": {"notes": ["The imaginary modes weren't calculated again with more k-points, although too few can make one where the bands are steep.", "There are imaginary modes at 2 of the 4 wavevectors that were calculated. The lowest calculated mode is 99i cm⁻¹ at A. It has 100% of its kinetic energy on O. O moves furthest. So the crystal, as calculated, would distort at 0 K, unless zero-point motion prevents it. Heat can make such a structure stable, which harmonic phonons can't show.", "The sums over the modes don't count as values, since they need every mode to be real. With every imaginary mode, which is 1.1% of all, taken as a real one of the same size, the sums over the zone give a mean frequency of 289 cm⁻¹, a zero-point energy of 53.7 meV per atom, and at 298 K an entropy of 23.8 and a heat capacity of 20.7 J/(K·mol of atoms). The lowest gap in the spectrum runs from 668 to 755 cm⁻¹.", "It's calculated as a metal, without LO–TO splitting, so if the real crystal has a gap, the top of each band of modes may be too low.", "The remaining notes are on the crystal's structure and ground state.", "The crystal comes out as a metal with its U, which suits insulators: a U favours moments, and an order of charges or orbitals that would open a gap can be missed.", "The ground state leaves out spin–orbit coupling, which is strong on Ru, and can change or remove the moments, and with them the order and any gap."]}, "run_times": {"this_property": ["Our DFT code, r²SCAN+U single point, 57 runs (spin-polarised): from 15 s (15 atoms, 288 k-points) to 2.2 min (30 atoms, 144 k-points) on 16 vCPUs, summing to 75 min.", "phonopy, phonon spectrum and thermal properties from given force constants (15 atoms): 2 s on 4 vCPUs (AMD EPYC).", "phonopy, phonon density of states from given force constants (15 atoms): 1 s on 4 vCPUs (AMD EPYC).", "phonopy, phonon dispersion from given force constants (15 atoms): 2 s on 4 vCPUs (AMD EPYC).", "Together these used 20 vCPU-hours."]}}